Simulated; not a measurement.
{"formula": "Sr8Cu3In4N5", "space_group": "Immm", "property": "surface energy and work function", "of": {"face": "(0 1 0)", "termination": "Sr4InN2, with Cu3In2N at 1.86 Å beneath it as cut"}, "method": {"name": "r²SCAN on a slab", "program": "dft", "known_error": "In our r²SCAN tests, work functions were 0.2 eV too low on average and up to 0.7 (37 faces of 16 crystals), and five elements' mean surface energies within 21% of measurement; compounds' are untested."}, "notes": ["The surface stress is rough: in our test on one face of a metal, it went from 0.8 to 1.9 N/m with the mesh and the thickness.", "The cut breaks 11.1 Sr–In (3.62 Å) and 5.5 Sr–N (2.52 Å) bonds per nm², for the two new faces together.", "The slab is bare and stoichiometric. A learned potential (PET-OMat) chose its cut and starting positions, from which r²SCAN relaxed it. A reconstruction may have been missed, and no other thickness was tried."], "caution": "Some of these results are doubtful; see the notes after them.", "structure": {"cell": {"a": 3.819, "b": 12.393, "c": 18.948}, "sites": [["Sr", "8l", 0, 0.3482, 0.4019], ["Sr", "8l", 0, 0.352, 0.2109], ["Cu", "2a", 0, 0, 0], ["Cu", "4i", 0, 0, 0.1924], ["In", "4g", 0, 0.35, 0], ["In", "4i", 0, 0, 0.4177], ["N", "2b", 0, 0.5, 0.5], ["N", "8l", 0, 0.1506, 0.1944]], "relaxed_in": "r²SCAN", "starting_structure": "a measured one from the Crystallography Open Database", "slab": {"atoms": 40, "thickness_A": 12.4, "surface_cell": {"a": 3.82, "b": 18.95, "gamma": 90.0}}}, "values": {"surface_energy_J_per_m2": 0.66, "work_function_eV": 2.42, "tensile_surface_stress_averaged_over_directions_N_per_m": 1.1, "outer_atoms_move_out_from_slab_middle_A": {"In": -0.1, "Sr": 0.11, "N": -0.05}}, "ground_state": {"method": "r²SCAN", "program": "dft", "energy_above_hull_meV_per_atom": 0, "magnetic_order": "none"}, "notes_on_the_results": {"notes": ["Those differ slightly, which adds to the error of any difference between the runs, and can by itself fail a check."]}, "run_times": {"this_property": ["The learned potential PET-OMat, first guess at the structure, which DFT may not use (20 atoms): 9 s on 4 vCPUs (AMD EPYC).", "The learned potential PET-OMat, screening and relaxations of candidate slabs, 4 runs: from 32 s (at most 112 atoms, 1 face) to 4.7 min (at most 112 atoms, 15 faces) on 16 vCPUs (Intel Xeon), summing to 7.8 min.", "r²SCAN relaxation in a fixed cell, 4 runs (cell with vacuum): from 37 s (20 atoms, 40 k-points, 4 steps) to 2.5 min (80 atoms, 15 k-points, 6 steps) on 16 vCPUs (AMD EPYC), summing to 5.3 min.", "r²SCAN single point (40 atoms, 45 k-points, cell with vacuum): 90 s on 16 vCPUs (AMD EPYC).", "r²SCAN single point, 7 runs: from 40 s (20 atoms, 75 k-points, cell with vacuum) to 3.5 min (80 atoms, 40 k-points, cell with vacuum) on 16 vCPUs (AMD EPYC), summing to 13 min.", "Together these used 7.3 vCPU-hours.", "These runs were for 4 cuts of its faces together."]}}